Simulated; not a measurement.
{"formula": "ScTa2Ru3", "space_group": "P4/mmm", "property": "magnetic moments under pressure", "method": {"name": "r²SCAN, from cells of slightly less and more volume with the shape and atoms relaxed, at 0 K", "program": "dft", "known_error": "In our tests of r²SCAN on three strongly magnetic metals, the net moment's fall with pressure was within 12% of the measured one in two of them, but three times too small in YFe₂, and in 29 crystals whose d ln m/d ln V was 1 or more, another meta-GGA found no magnetic order in half, and typically differed by a factor of two in the rest."}, "notes": ["The values leave out spin–orbit coupling.", "The remaining notes are on the crystal's structure and ground state.", "The magnetic orders were compared without spin–orbit coupling, which is strong on Ru, and can change which is lowest."], "caution": "The crystal's structure or ground state is in some doubt; see the notes after the results.", "values": {"log_moment_slope_with_log_volume": 6.93, "hydrostatic_bulk_modulus_GPa": 217}, "structure": {"cell": {"a": 3.165, "c": 9.531}, "sites": [["Sc", "1a", 0, 0, 0], ["Ta", "2g", 0, 0, 0.3335], ["Ru", "1d", 0.5, 0.5, 0.5], ["Ru", "2h", 0.5, 0.5, 0.1762]], "relaxed_in": "r²SCAN", "starting_structure": "a calculated one from the Alexandria database"}, "ground_state": {"method": "r²SCAN", "program": "dft", "energy_above_hull_meV_per_atom": 26, "magnetic_order": "ferromagnetic", "kind_of_order_is_decided_in_this_method": false}, "notes_on_the_results": {"notes": ["With 2% less and more volume (steps of 0.02 in ln V), and the shape and atoms relaxed, in the same magnetic order, the pressure changes by +4.54 and −4.15 GPa, which is a bulk modulus of 217 GPa. Each 1% of volume changes a by 0.33% and c by 0.35%.", "The integral of the spin density's size, which is 0.07 μB per atom, changes by −13.88% when squeezed and by +13.83% when stretched, so d ln m/d ln V is 6.93. The net moment changes by −0.032 and +0.028 μB per formula unit.", "The remaining notes are on the crystal's structure and ground state.", "The magnetic order is undecided, since the lowest states are too close to rank with confidence. DFT often gives a metal weak moments that the real one lacks, so this one's may not be real."]}, "run_times": {"this_property": ["r²SCAN relaxation in a fixed cell, 7 runs (6 atoms, 968 k-points, spin-polarised): from 12 s (2 steps) to 39 s (3 steps) on 16 vCPUs (Intel Xeon), summing to 2.1 min."]}}